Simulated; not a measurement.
{"formula": "Cu2Ga2SeS3", "space_group": "C2", "property": "point defect", "of": {"defect": "Si on Ga's site"}, "method": {"name": "r²SCAN supercell at one k-point, searched from several starting structures in PBEsol, corrected for its size, and set against HSE06's band edges", "program": "VASP 6.6.1, with our DFT code for the band edges and the permittivity, and pydefect 0.10.1 for the correction", "known_error": "Twenty donors' levels were 0.15 eV from measured ones on average, but the seven deeper than 0.1 eV were 0.4 off and the worst 1.4; formation energies were 0.5 eV off for Schottky and Frenkel pairs, nearly all in halides, and a like calculation of neutral oxygen vacancies was 0.8 eV off."}, "notes": ["Charges from +1 to −1 were calculated, in a supercell of 48 atoms whose images lie 10.0 Å apart. There, at one mean-value k-point, away from Γ, VASP relaxed eleven defect structures with PBEsol, and then, with r²SCAN, the best at each charge that the defect held. A relaxation stops, often at its first step in the second functional, once it is predicted to gain under 4 meV more in the first or 8 meV in the second, and that gain is counted. One that runs out of steps may have up to 50 meV left. The size correction (after Kumagai and Oba) uses a static permittivity of 9.9 to 10.7 by axis.", "Only the nearest neighbours are listed, so longer bonds may be left out.", "The remaining notes are on the crystal's structure and ground state.", "r²SCAN puts Cu's and Ag's filled d levels too high, so such a compound's gap is typically 0.6 to 1.1 eV too narrow, and can close."], "values": {"host_band_gap_eV": 1.93, "stable_charges": [1, 0], "transition_levels": [{"charges": "+1/0", "above_valence_band_eV": 1.91, "below_conduction_band_eV": 0.02, "kind": "shallow donor"}], "formation_energy_with_fermi_level_at_valence_band_top_eV": {"+1": -0.31, "0": 1.6, "-1": 3.62}, "formation_energy_with_fermi_level_in_mid_gap_eV": 0.65, "growth_for_these_energies": {"favours_the_defect": "most", "chemical_potentials_from_elements_at_0_K_eV": {"Si": -0.28, "Ga": -0.82}, "in_equilibrium_with": ["solid CuGaS₂ from the Materials Project", "solid Cu₄Si from our own calculations", "solid SiS₂ from the Materials Project", "solid Cu₅Si₂S₇ (structure by analogy)"]}}, "structure": {"cell": {"a": 11.926, "b": 5.38, "c": 5.397, "beta": 116.67}, "sites": [["Cu", "4c", 0.1324, 0, 0.8679], ["Ga", "4c", 0.1267, 0.4804, 0.3825], ["Se", "2a", 0, 0.7444, 0], ["S", "2b", 0, 0.2353, 0.5], ["S", "4c", 0.2498, 0.2355, 0.2522]], "relaxed_in": "r²SCAN", "starting_structure": "a calculated one from the Open Quantum Materials Database"}, "ground_state": {"method": "r²SCAN", "program": "our DFT code", "energy_above_hull_meV_per_atom": 5, "magnetic_order": "none"}, "notes_on_the_results": {"notes": ["Aligned by the mean electrostatic potential, HSE06's valence-band top lies 0.67 eV below r²SCAN's, and its conduction-band bottom 0.19 eV above r²SCAN's, whose gap is 1.07 eV with the supercell's settings. Unless it is said below, a deep level stays put while those edges move, so its depth changes by that edge's shift.", "The level (+1/0) is shallow: no deeper state of its electron was found by a search that began in PBEsol, and a hydrogen-like model with a calculated band mass of 0.17 free-electron masses binds it by roughly 0.022 eV. No negative state was found to be stable in the gap (though the crossing (+1/−1) lies only 0.03 eV inside the conduction band).", "At a charge of +1, it has 3 S at 2.17 Å and 1 Se at 2.30 Å, where Ga had 3 S at 2.30 Å and 1 Se at 2.40 Å.", "At a charge of −1 it or the atoms near it can rearrange, but the best such structure that was found misses being stable by 0.09 eV where it comes nearest: it has 3 S at 2.42 Å, 1 Se at 2.76 Å and 1 Cu at 2.79 Å, where Ga had 3 S at 2.30 Å and 1 Se at 2.40 Å, and lies 0.8 Å off the site.", "These energies put the crystal 5 meV per atom above its competing phases of other formulas, which is within the functional's error, so it is taken as level with them, which narrows the chemical potentials' range or fixes them.", "With the Fermi level less than 0.31 eV above the valence-band top its energy is below zero, so it would form until it had pushed the Fermi level back."]}, "run_times": {"this_property": ["Our DFT code, r²SCAN single point (8 atoms, 60 k-points): 6 s on 4 vCPUs (AMD EPYC).", "Our DFT code, HSE06 single point (8 atoms, 5×5×5 k-mesh): 72 s on 16 vCPUs (AMD EPYC).", "Our DFT code, r²SCAN single point with band energies (8 atoms, 128 k-points, bands at 4 k-points): 9 s on 4 vCPUs (AMD EPYC).", "Our DFT code, r²SCAN DFPT Γ-point phonons, permittivity and Born charges with their ground state (8 atoms, 128 k-points, 432-point k-mesh for the density and further k-points of its own for the field's response): 2.0 min on 16 vCPUs (AMD EPYC).", "pydefect, finite-size charge corrections, 17 runs: 2 to 3 s each on 4 vCPUs, summing to 39 s.", "Its runs, timed or not, include those on the perfect crystal, and any on an element, but not those behind its hull of competing phases."]}}